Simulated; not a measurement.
{"material": "amorphous SiO₂/largely crystalline HfO₂ with an oxide layer of 50% Al and 50% Hg", "family": "dipole layers between amorphous silica and largely crystalline hafnia", "design": {"dopant": "Hg", "codopant": "Al", "share": 50}, "added_cations_1e14_per_cm2": {"Al": 3.63, "Hg": 3.63}, "method": "Learned potentials made this structure. NEP89 quenched the two films, and PET-MAD relaxed them, and then, with every mass set to 25 u, melted the middle of the stack at 5000 K, held it at 3200 K for 4.5 ps, cooled it to 1400 K in 9 ps and then to 100 K, and relaxed it. r²SCAN at 500 eV (PAW, Γ point, dipole correction) then relaxed it for up to 12 steps, towards 0.12 eV/Å. Atoms tagged 0 stayed where the potentials put them, and those tagged 2 moved as one body. The undoped stacks' and crystalline oxides' values were calculated beforehand in the DFT code, with the same PAW files. A threshold shift is the vacuum step of a blank, which is the same stack with a layer of HfO₂, less this stack's.", "check_against_measurements": "This method missed its check: for six elements, differences between mean shifts were 0.32 V off, where 0.25 was allowed and predicting no change gives 0.44. That supports a large change's direction, and not its size. The other quantities are unchecked. Measured with Al alone, in other stacks: +40 mV for each 10¹⁴/cm² (Suarez-Segovia et al., IEEE Electron Device Letters), and +0.12 V for 0.56 nm of its oxide (Zheng et al., IEEE Transactions on Electron Devices, 2022). No measured shift was compared for Hg.", "limits": "There is no silicon channel, gate metal or fixed charge, and the layer was put at the interface by hand. The potentials have no explicit long-range electrostatics. PET-MAD's energies favour large dipoles more than r²SCAN's do, so it probably exaggerates differences between layers. The slab's free faces can set its gap. The melt's height is fixed by an assumed volume for each oxide, which the added thickness mostly repeats.", "note": "This is one small glass. Its step scatters from glass to glass by 0.6 to 1.2 V, depending on the layer, so only the mean of many is a prediction. A state's shares are as the DFT code divides it among the atoms, and another division would give other shares.", "zero_of_the_shifts": "The blank only adds HfO₂ to HfO₂, which should shift nothing, yet its vacuum step lies 0.26 ± 0.05 V from that of the stack with no layer, for an unknown cause. So the zero of these shifts is unsure by about that much, and those from the blank were mostly more negative than the measured ones.", "threshold_shift_of_all_cells_V": {"mean": -0.323, "standard_error": 0.075, "cells": 103, "mean_from_the_stack_with_no_layer": -0.052}, "r2SCAN": {"vacuum_step_hafnia_less_silica_eV": -1.596, "slab_gap_eV": 2.141, "highest_filled_state_shares": {"Si": 0.0, "O": 0.95, "Hf": 0.05, "Hg": 0.0, "Al": 0.0}, "lowest_empty_state_shares": {"Si": 0.01, "O": 0.49, "Hf": 0.05, "Hg": 0.44, "Al": 0.0}, "threshold_shift_V": -0.709, "largest_force_left_eV_per_angstrom": 2.198, "dopants": {"Al": {"effective_coordination_number": 4.42, "oxygen_bond_angstrom": 1.816, "share_of_its_oxygens_on_Si": 0.06, "share_of_its_oxygens_on_Hf": 0.94}, "Hg": {"effective_coordination_number": 2.51, "oxygen_bond_angstrom": 2.114, "share_of_its_oxygens_on_Si": 0.4, "share_of_its_oxygens_on_Hf": 0.7}}, "Si_O_Si_bridges": 42, "oxygens_on_one_Si": 12, "O_O_bonds": 0}, "structure_from_the_learned_potentials": {"cell_angstrom": [10.5, 10.5, 29.0], "elements": "Si O Si Si Si O O Si O O Si O O O O O Si O Si O O O O Si O Si Si O O O O Si O O O Si Si Si O O O Si Si Si Si O Si O O O O O O Si O O Si O O O O O O O O O Si O O Si O O Hf Hf O O O O Hf O Hf O O O O O O O Hf O O O O Hf Hf O O O Hf Hf O O Hf Hf O O O Hf O O O O O O O Hf Hf O Hf O O O O O O O O Hf O Hf O Hf Hf O O Hf O Hf O Hf O Hf Hf O Hg Hg O O Al O Al O O Al O Al O Hg O O O Hg", "tags": "000101000001100001110101011000110100001110110110101011000011010011101011212221211122111211212222122122212211221122212211112211121211211221221111111111111111111111", "positions_angstrom": [[4.517, 4.554, 6.304], [3.075, 4.313, 6.997], [4.161, 9.939, 6.321], [7.86, 7.99, 12.458], [8.043, 7.101, 6.386], [4.055, 0.47, 10.393], [4.951, 3.144, 5.647], [3.866, 0.668, 8.802], [1.1, 3.578, 8.664], [8.564, 9.489, 8.752], [5.426, 1.963, 6.664], [10.194, 10.368, 10.899], [7.938, 3.246, 12.511], [9.339, 2.092, 8.392], [1.422, 2.11, 6.556], [8.844, 5.83, 5.79], [1.598, 0.598, 7.137], [6.3, 7.721, 12.327], [3.155, 10.104, 11.48], [7.207, 9.504, 16.383], [9.036, 8.365, 6.448], [4.352, 4.472, 11.204], [6.899, 2.22, 7.23], [10.258, 6.221, 13.026], [2.257, 0.732, 8.615], [4.13, 6.025, 10.797], [9.502, 9.113, 10.098], [7.51, 6.721, 7.884], [4.508, 1.939, 8.018], [8.569, 0.456, 6.495], [0.129, 6.59, 14.535], [1.524, 7.502, 10.667], [5.689, 4.797, 7.41], [4.993, 8.185, 14.612], [2.621, 10.382, 6.101], [6.006, 6.187, 8.183], [9.541, 4.578, 6.505], [8.461, 1.982, 7.011], [2.636, 6.4, 10.125], [5.429, 6.255, 9.724], [0.198, 8.002, 9.775], [9.264, 9.726, 7.285], [4.516, 3.977, 14.925], [6.696, 5.422, 16.025], [1.624, 3.633, 7.111], [2.38, 8.867, 10.797], [0.341, 0.508, 12.274], [5.227, 0.574, 5.849], [8.35, 8.55, 11.04], [0.638, 4.596, 6.246], [3.249, 4.269, 13.973], [5.017, 7.252, 7.462], [7.987, 9.032, 13.663], [4.871, 8.083, 13.006], [9.304, 4.631, 8.139], [4.519, 5.859, 5.313], [5.155, 7.275, 5.836], [0.322, 10.137, 7.33], [8.73, 6.644, 12.682], [4.217, 9.526, 12.548], [6.736, 7.377, 5.452], [6.144, 5.745, 17.548], [4.384, 8.617, 5.414], [4.37, 9.854, 7.96], [0.842, 6.913, 12.021], [9.673, 3.672, 10.539], [9.487, 3.383, 12.123], [8.979, 3.137, 5.989], [4.038, 6.934, 12.176], [10.008, 3.449, 9.024], [5.44, 2.753, 14.392], [10.338, 2.045, 12.452], [3.694, 2.929, 22.167], [1.864, 6.525, 19.475], [8.937, 1.518, 21.682], [3.696, 1.556, 23.642], [1.946, 4.047, 21.865], [9.124, 2.7, 18.099], [0.195, 2.932, 22.163], [5.424, 3.396, 18.9], [5.718, 1.416, 19.51], [1.804, 2.486, 18.139], [5.442, 1.518, 21.681], [3.692, 6.816, 23.612], [2.26, 9.508, 17.661], [0.234, 8.044, 20.006], [8.993, 5.288, 18.013], [1.949, 9.303, 21.853], [5.554, 6.686, 19.323], [7.16, 3.837, 16.258], [7.194, 4.377, 23.686], [0.171, 5.416, 19.905], [3.691, 4.374, 23.687], [0.197, 8.187, 22.133], [5.442, 5.525, 23.251], [8.942, 4.044, 21.87], [10.199, 8.723, 16.122], [3.7, 9.612, 23.671], [8.947, 0.262, 23.259], [0.21, 4.004, 18.382], [5.442, 4.044, 21.875], [0.196, 4.377, 23.68], [7.197, 8.183, 22.138], [3.516, 3.765, 18.399], [0.193, 6.816, 23.605], [5.44, 6.772, 21.659], [3.382, 2.568, 20.082], [0.362, 9.145, 18.172], [5.451, 9.301, 21.856], [1.946, 6.776, 21.655], [8.465, 1.302, 15.233], [3.589, 8.028, 19.881], [7.191, 1.558, 23.643], [0.198, 9.614, 23.671], [0.196, 1.558, 23.632], [9.136, 1.25, 19.491], [3.698, 8.184, 22.135], [7.191, 6.817, 23.614], [7.333, 3.862, 18.373], [4.238, 0.268, 19.064], [10.28, 4.591, 12.878], [7.482, 2.614, 20.087], [8.938, 6.773, 21.656], [7.201, 9.613, 23.677], [7.113, 7.926, 19.98], [1.963, 5.013, 18.114], [0.854, 7.143, 17.77], [1.946, 5.525, 23.244], [9.254, 10.441, 17.864], [7.191, 2.93, 22.168], [0.23, 2.715, 20.106], [8.865, 6.594, 19.601], [8.944, 5.524, 23.246], [4.964, 0.306, 15.848], [6.63, 1.739, 17.673], [5.449, 0.262, 23.26], [1.95, 1.52, 21.68], [9.8, 6.63, 16.396], [8.946, 9.302, 21.854], [1.95, 0.262, 23.257], [5.472, 5.324, 14.966], [8.994, 9.865, 15.066], [6.582, 1.786, 15.751], [0.038, 4.56, 16.308], [1.616, 4.477, 15.079], [2.886, 0.895, 15.985], [8.795, 7.92, 18.07], [5.071, 8.369, 17.672], [1.76, 1.656, 19.793], [3.859, 5.551, 19.489], [3.747, 9.208, 18.546], [1.98, 0.526, 12.133], [4.03, 3.554, 16.438], [7.771, 9.42, 18.11], [7.917, 6.388, 15.653], [5.492, 9.08, 16.042], [10.418, 10.272, 13.64], [0.372, 1.722, 15.661], [7.168, 5.398, 19.816], [0.576, 0.301, 19.536], [7.318, 0.042, 19.466], [6.154, 3.903, 11.867]]}, "structure_after_r2SCAN": {"cell_angstrom": [10.5, 10.5, 29.0], "elements": "Si O Si Si Si O O Si O O Si O O O O O Si O Si O O O O Si O Si Si O O O O Si O O O Si Si Si O O O Si Si Si Si O Si O O O O O O Si O O Si O O O O O O O O O Si O O Si O O Hf Hf O O O O Hf O Hf O O O O O O O Hf O O O O Hf Hf O O O Hf Hf O O Hf Hf O O O Hf O O O O O O O Hf Hf O Hf O O O O O O O O Hf O Hf O Hf Hf O O Hf O Hf O Hf O Hf Hf O Hg Hg O O Al O Al O O Al O Al O Hg O O O Hg", "tags": "000101000001100001110101011000110100001110110110101011000011010011101011212221211122111211212222122122212211221122212211112211121211211221221111111111111111111111", "positions_angstrom": [[4.517, 4.554, 6.304], [3.075, 4.313, 6.997], [4.161, 9.939, 6.321], [7.953, 7.578, 12.285], [8.043, 7.101, 6.386], [4.018, 0.38, 10.397], [4.951, 3.144, 5.647], [3.866, 0.668, 8.802], [1.1, 3.578, 8.664], [8.564, 9.489, 8.752], [5.426, 1.963, 6.664], [10.139, 9.918, 11.118], [7.96, 2.996, 12.475], [9.339, 2.092, 8.392], [1.422, 2.11, 6.556], [8.844, 5.83, 5.79], [1.598, 0.598, 7.137], [6.362, 7.515, 12.297], [3.171, 9.872, 11.403], [7.241, 8.896, 16.259], [9.036, 8.365, 6.448], [4.405, 4.219, 10.923], [6.899, 2.22, 7.23], [10.317, 5.886, 12.789], [2.257, 0.732, 8.615], [4.142, 5.803, 10.648], [9.503, 8.854, 10.02], [7.51, 6.721, 7.884], [4.508, 1.939, 8.018], [8.569, 0.456, 6.495], [0.284, 6.272, 14.266], [1.554, 7.305, 10.456], [5.689, 4.797, 7.41], [4.955, 7.761, 14.467], [2.621, 10.382, 6.101], [6.006, 6.187, 8.183], [9.541, 4.578, 6.505], [8.461, 1.982, 7.011], [2.672, 6.195, 9.952], [5.468, 6.212, 9.718], [0.256, 7.852, 9.554], [9.264, 9.726, 7.285], [4.63, 3.663, 14.509], [6.837, 5.022, 15.639], [1.624, 3.633, 7.111], [2.429, 8.648, 10.65], [0.341, 0.283, 12.317], [5.227, 0.574, 5.849], [8.35, 8.069, 10.819], [0.638, 4.596, 6.246], [3.344, 4.03, 13.645], [5.017, 7.252, 7.462], [8.417, 8.544, 13.484], [4.878, 7.778, 12.873], [9.304, 4.631, 8.139], [4.519, 5.859, 5.313], [5.155, 7.275, 5.836], [0.322, 10.137, 7.33], [8.749, 6.179, 12.476], [4.246, 9.232, 12.432], [6.736, 7.377, 5.452], [6.247, 5.312, 17.152], [4.384, 8.617, 5.414], [4.37, 9.854, 7.96], [0.817, 6.625, 11.744], [9.56, 3.713, 10.495], [9.476, 3.171, 11.984], [8.979, 3.137, 5.989], [4.06, 6.626, 12.069], [10.008, 3.449, 9.024], [5.413, 2.388, 13.892], [10.356, 1.826, 12.121], [3.797, 2.524, 21.797], [1.951, 6.04, 19.128], [9.04, 1.113, 21.311], [3.799, 1.152, 23.271], [2.05, 3.642, 21.494], [9.192, 2.211, 17.678], [0.298, 2.528, 21.792], [5.529, 3.037, 18.684], [5.837, 0.98, 19.184], [1.902, 1.849, 17.635], [5.546, 1.114, 21.311], [3.795, 6.412, 23.242], [2.368, 9.041, 17.379], [0.358, 7.577, 19.647], [9.128, 4.805, 17.631], [2.052, 8.899, 21.483], [5.656, 6.28, 18.932], [7.275, 3.426, 15.847], [7.298, 3.973, 23.315], [0.254, 4.955, 19.563], [3.794, 3.97, 23.317], [0.301, 7.782, 21.763], [5.546, 5.12, 22.88], [9.046, 3.639, 21.5], [10.356, 8.339, 15.837], [3.803, 9.208, 23.301], [9.05, -0.142, 22.888], [0.264, 3.54, 18.04], [5.545, 3.64, 21.505], [0.3, 3.972, 23.31], [7.3, 7.779, 21.767], [3.68, 3.366, 18.005], [0.297, 6.412, 23.235], [5.543, 6.367, 21.289], [3.389, 2.183, 19.645], [0.454, 8.706, 17.884], [5.555, 8.897, 21.486], [2.05, 6.372, 21.284], [8.049, 0.826, 14.798], [3.646, 7.585, 19.594], [7.295, 1.154, 23.272], [0.302, 9.21, 23.301], [0.299, 1.153, 23.262], [9.191, 0.813, 19.135], [3.802, 7.78, 21.764], [7.295, 6.412, 23.243], [7.391, 3.417, 17.987], [4.333, -0.125, 18.616], [10.378, 4.252, 12.802], [7.617, 2.208, 19.702], [9.042, 6.368, 21.285], [7.304, 9.209, 23.306], [7.221, 7.581, 19.465], [2.011, 4.443, 17.796], [1.038, 6.682, 17.425], [2.049, 5.12, 22.873], [9.267, 9.933, 17.543], [7.295, 2.526, 21.798], [0.376, 2.286, 19.684], [8.994, 6.09, 19.249], [9.047, 5.12, 22.876], [4.96, -0.174, 15.564], [6.61, 1.398, 17.319], [5.552, -0.142, 22.89], [2.053, 1.116, 21.309], [9.932, 6.327, 16.088], [9.05, 8.897, 21.484], [2.053, -0.142, 22.887], [5.665, 4.942, 14.521], [8.918, 9.462, 15.088], [6.29, 1.462, 15.394], [0.16, 3.967, 15.89], [1.746, 4.064, 14.712], [3.077, 0.455, 16.332], [9.012, 7.437, 17.747], [5.093, 7.862, 17.434], [1.851, 1.18, 19.43], [3.933, 5.152, 19.036], [3.83, 8.752, 18.309], [1.966, 0.183, 12.166], [4.316, 3.136, 16.049], [7.796, 8.818, 18.024], [8.087, 5.97, 15.328], [5.532, 8.611, 15.848], [10.421, 10.472, 13.882], [-0.8, 2.066, 14.93], [7.271, 5.006, 19.422], [0.637, -0.141, 19.19], [7.405, -0.342, 19.181], [6.214, 3.686, 11.649]]}, "run_times": ["melt and quench of 2 cells with the learned potential PET-MAD, 64 runs (162 atoms): 2,296 to 6,358 s each on 4 vCPUs (AMD EPYC, Intel Xeon).", "r²SCAN relaxation, 126 runs (162 atoms): 115 to 1,462 s each on 16 vCPUs (AMD EPYC, Intel Xeon).", "HSE06 single point, 4 runs (162 atoms): 617 to 666 s each on 16 vCPUs (AMD EPYC)."]}